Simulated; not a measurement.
{"formula": "NaAg2MnBr6", "space_group": "R3", "property": "electric field gradients and quadrupole couplings", "method": {"name": "r²SCAN+U+rVV10 (U = 1.7 eV on Mn)", "program": "dft", "known_error": "In our tests on 74 crystals, none a known magnet or with a U, 83 quadrupole couplings lay typically 10% from the measured ones, but small ones can be far off, and in four salts with nearly degenerate d orbitals Fe's Mössbauer splittings were mostly 1.6 to 3 times too large."}, "notes": ["The gradients are for atoms at rest. Vzz is the tensor's principal value of largest size. A coupling is the size of eQVzz/h, for the isotope's tabulated quadrupole moment Q (Stone, IAEA, INDC(NDS)-0833, 2021). A site's number counts its element's sites in the structure's order.", "The gradients are those of the magnetic state, whose order, uneven filling of the orbitals or slight distortion can give a site a gradient or an asymmetry that the structure's symmetry forbids. Where it makes a site's atoms differ, the largest is given. An NQR line leaves out the hyperfine field of that order, which would split it.", "The remaining notes are on the crystal's structure and ground state.", "r²SCAN+U+rVV10 can choose the wrong magnetic order, or give one to a crystal that really has none."], "caution": "Some of these results are doubtful; see the notes after them.", "structure": {"cell": {"a": 6.917, "c": 19.168}, "sites": [["Na", "3a", 0, 0, 0], ["Ag", "3a", 0, 0, 0.1846], ["Ag", "3a", 0, 0, 0.6927], ["Mn", "3a", 0, 0, 0.508], ["Br", "9b", 0.0013, 0.3405, 0.7683], ["Br", "9b", 0.0408, 0.6919, 0.2635]], "relaxed_in": "r²SCAN+U+rVV10 (U = 1.7 eV on Mn)", "starting_structure": "a calculated one from the Alexandria database"}, "values": {"sites": {"Na": {"Vzz_1e21_V_per_m2": 0.1, "asymmetry": 0.03, "isotope": "23Na", "quadrupole_coupling_size_MHz": 0.254, "highest_NQR_line_MHz": 0.127}, "Ag1": {"Vzz_1e21_V_per_m2": -0.28, "asymmetry": 0.19}, "Ag2": {"Vzz_1e21_V_per_m2": -0.76, "asymmetry": 0.07}, "Mn": {"Vzz_1e21_V_per_m2": 0.07, "asymmetry": 0.35, "isotope": "55Mn", "quadrupole_coupling_size_MHz": 0.596, "highest_NQR_line_MHz": 0.175}, "Br1": {"Vzz_1e21_V_per_m2": -21.2, "asymmetry": 0.7, "Vzz_axis": "at 87° to its shortest bond (to Mn)", "isotope": "79Br", "quadrupole_coupling_size_MHz": 158, "highest_NQR_line_MHz": 85.3}, "Br2": {"Vzz_1e21_V_per_m2": 20.7, "asymmetry": 0.83, "Vzz_axis": "at 80° to its shortest bond (to Mn)", "isotope": "79Br", "quadrupole_coupling_size_MHz": 154, "highest_NQR_line_MHz": 85.7}}}, "ground_state": {"method": "r²SCAN+U+rVV10", "program": "dft", "energy_above_hull_meV_per_atom": 31, "magnetic_order": "ferromagnetic", "kind_of_order_is_decided_in_this_method": false}, "notes_on_the_results": {"notes": ["By Löwdin's projections, Br1's p orbital along the axis of Vzz holds 1.95 electrons, and the two across it 1.80 each on average; Br2's p orbital along the axis of Vzz holds 1.75 electrons, and the two across it 1.90 each on average. These counts move charge from anions to cations, so they compare only between sites with like neighbours, and to about 0.03 electron. In our tests an imbalance of under 0.2 electron followed the gradient poorly.", "At Na, Ag1, Ag2 and Mn, a coarser mesh of k-points may change the gradient by up to a quarter, or by 0.04 × 10²¹ V/m² where it is small.", "Where the asymmetry is near 1, Vzz's sign and axis say little.", "The remaining notes are on the crystal's structure and ground state.", "The crystal's relaxation began in space group P1 with 10 atoms in the primitive cell, and ended within 0.03 Å of the higher symmetry of space group R3.", "The magnetic order is undecided, since the lowest states are too close to rank with confidence.", "The electrons with a U may settle in several states, and this is the lowest that a search found in this cell.", "The crystal comes out as a metal with its U, which suits insulators: a U favours moments, and an order of charges or orbitals that would open a gap can be missed."]}, "run_times": {"this_property": ["r²SCAN+U+rVV10 single point with electric field gradients, 2 runs (10 atoms, spin-polarised): 7.6 min (9×9×9 k-mesh) and 11 min (1,584 k-points) on 16 vCPUs (Intel Xeon).", "r²SCAN+U+rVV10 single point (10 atoms, 392 k-points, spin-polarised): 3.6 min on 16 vCPUs (Intel Xeon).", "Together these used 5.8 vCPU-hours."]}}